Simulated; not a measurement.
{"formula": "HfNbFe2", "space_group": "P4/mmm", "property": "electric field gradients and quadrupole couplings", "method": {"name": "r²SCAN", "program": "dft", "known_error": "In our tests on 74 crystals, none a known magnet or with a U, 83 quadrupole couplings lay typically 10% from the measured ones, but small ones can be far off, and in four salts with nearly degenerate d orbitals Fe's Mössbauer splittings were mostly 1.6 to 3 times too large."}, "notes": ["The gradients are for atoms at rest. Vzz is the tensor's principal value of largest size. A coupling is the size of eQVzz/h, for the isotope's tabulated quadrupole moment Q (Stone, IAEA, INDC(NDS)-0833, 2021).", "Spin–orbit coupling is left out, which can move the gradients at and beside Hf. In our tests it moved some heavy elements' by next to nothing, and Bi's in Bi₂Se₃ by over half.", "The gradients are those of the magnetic state, whose order, uneven filling of the orbitals or slight distortion can give a site a gradient or an asymmetry that the structure's symmetry forbids. Where it makes a site's atoms differ, the largest is given. An NQR line leaves out the hyperfine field of that order, which would split it.", "The remaining notes are on the crystal's structure and ground state.", "r²SCAN puts the magnetic metals Cr, Fe and Co too low in energy beside many of their compounds, so one that has been made can seem unstable, most of all where that element is among its competing phases.", "r²SCAN can give a metal moments that are too large, or that the real one lacks, and can choose the wrong order."], "caution": "Some of these results are doubtful; see the notes after them.", "values": {"sites": {"Hf": {"Vzz_1e21_V_per_m2": -6.36, "asymmetry": 0.77, "isotope": "177Hf", "quadrupole_coupling_size_MHz": 518, "highest_NQR_line_MHz": 104}, "Nb": {"Vzz_1e21_V_per_m2": -2.0, "asymmetry": 0.57, "Vzz_axis": "at right angles to c", "isotope": "93Nb", "quadrupole_coupling_size_MHz": 15.5, "highest_NQR_line_MHz": 2.51}, "Fe": {"Vzz_1e21_V_per_m2": -0.58, "asymmetry": 0.89}}}, "structure": {"cell": {"a": 3.09, "c": 6.297}, "sites": [["Hf", "1a", 0, 0, 0], ["Nb", "1b", 0, 0, 0.5], ["Fe", "2h", 0.5, 0.5, 0.2629]], "relaxed_in": "r²SCAN", "starting_structure": "a calculated one from the Alexandria database"}, "ground_state": {"method": "r²SCAN", "program": "dft", "energy_above_hull_meV_per_atom": 156, "magnetic_order": "antiferromagnetic"}, "notes_on_the_results": {"notes": ["By Löwdin's projections, Nb's d orbitals hold 4.40 electrons, and dxy + dx²−y² − (dxz + dyz)/2 − dz² is −0.01, with z along the axis of Vzz. These counts move charge from anions to cations, so they compare only between sites with like neighbours, and to about 0.03 electron. A positive imbalance makes Vzz more positive, but uneven p orbitals, which aren't counted, often outweigh it.", "At Hf and Fe, a coarser mesh of k-points may change the gradient by up to a quarter, or by 0.04 × 10²¹ V/m² where it is small.", "Where the asymmetry is near 1, Vzz's sign and axis say little.", "The remaining notes are on the crystal's structure and ground state.", "In its magnetic order, a distortion strains the crystal by up to 1.2%, which is averaged out in the structure that is given."]}, "run_times": {"this_property": ["r²SCAN single point with electric field gradients, 2 runs (8 atoms, spin-polarised): 76 s (1,568 k-points) and 2.8 min (3,388 k-points) on 16 vCPUs (Intel Xeon).", "r²SCAN single point (8 atoms, 1,792 k-points, spin-polarised): 2.0 min on 16 vCPUs (Intel Xeon).", "Together these used 97 vCPU-minutes."]}}